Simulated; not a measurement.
{"formula": "Ba3La4Te8", "space_group": "C2/m", "property": "Bader charges", "method": {"name": "r²SCAN+rVV10, with Bader's analysis of the density", "program": "our DFT code", "known_error": "In our tests on over 100 crystals, our DFT code's and VASP's mean charges of an element differed by 0.01 e in the median, and by about 0.3 e at most, in perchlorates, where our DFT code's match a calculation with all the electrons."}, "notes": ["Sites are numbered by element in the order of the structure's list, and are given only where an element's atoms differ by 0.05 e or more.", "A Bader charge is not an oxidation state: in a salt it's usually smaller, and in an alloy it also counts how the atoms share the space.", "Our own script averages the atoms' charges, and gives any maximum of the density on a bond between two like atoms of a non-metal or metalloid to those atoms.", "Electrons between the atoms, as in an electride, count as an atom's unless the density has a maximum there.", "The values leave out spin–orbit coupling."], "values": {"mean_charges_e": {"Ba": 1.33, "La": 1.67, "Te": -1.33}, "charges_of_unlike_sites_e": {"La1": 1.68, "La2": 1.71, "La3": 1.65, "Te1": -1.4, "Te2": -1.31, "Te3": -1.33, "Te4": -1.3}, "mean_basin_volumes_Å3": {"Ba": 27.9, "La": 25.5, "Te": 50.7}}, "structure": {"cell": {"a": 13.325, "b": 13.363, "c": 9.349, "beta": 134.24}, "sites": [["Ba", "2a", 0, 0, 0], ["Ba", "4e", 0.25, 0.25, 0], ["La", "2b", 0, 0.5, 0], ["La", "2d", 0, 0.5, 0.5], ["La", "4f", 0.25, 0.25, 0.5], ["Te", "4g", 0, 0.2566, 0], ["Te", "4h", 0, 0.255, 0.5], ["Te", "4i", 0.2594, 0, 0.514], ["Te", "4i", 0.2678, 0, 0.018]], "relaxed_in": "r²SCAN+rVV10", "starting_structure": "a calculated one from the Alexandria database"}, "ground_state": {"method": "r²SCAN+rVV10", "program": "our DFT code", "energy_above_hull_meV_per_atom": 79, "magnetic_order": "none"}, "run_times": {"this_property": ["Our DFT code, r²SCAN+rVV10 single point with Bader charges (15 atoms, 144 k-points): 58 s on 16 vCPUs (Intel Xeon)."]}}